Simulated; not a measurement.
{"formula": "SrAl3", "space_group": "P6_3/mmc", "property": "relaxed structure and formation energy", "method": {"name": "r²SCAN", "program": "dft", "known_error": "On alloys and other crystals with few anions or none in our tests, it missed measured formation enthalpies by 0.05 eV per atom and volumes by 1.5% on average. Its competing phases and elements may have used any of our builds. Put on one zero, their energies agreed within 0.13 meV per atom in nine of ten, but about one magnetic run in fifty ended in another state."}, "notes": ["A learned potential took the relaxation's first steps, and DFT finished it. No distortion of lower symmetry was looked for, except any that an order of spins or orbitals brings, so the crystal may be unstable against one.", "The hull is built from a list of measured and predicted phases of these elements, in the same method. Most of those were relaxed by a learned potential and then loosely by DFT, which in a few left the potential's cell as it was.", "The states at the Fermi level are averaged over about 0.1 eV.", "The formation energy is relative to fcc Sr (ferromagnetic in r²SCAN, unlike the real metal; the moments lower that metal by about 8 meV per Sr atom) and fcc Al."], "values": {"formation_energy_eV_per_atom": -0.189, "energy_above_hull_meV_per_atom": 86, "cohesive_energy_eV_per_atom": 3.33, "band_gap_eV": 0.0, "states_at_fermi_level_per_eV_per_atom": 0.63, "unenhanced_sommerfeld_coefficient_mJ_per_K2_per_mol_of_atoms": 1.49, "density_g_per_cm3": 2.88, "volume_Å3_per_atom": 24.3, "magnetic_order": "none", "dimensions_of_bonding": 3, "is_polar": false, "nearest_neighbours_Å": {"Al–Al": 2.76, "Sr–Al": 3.35}, "neighbours": {"Sr": "12 Al (6 at 3.35 and 6 at 3.54 Å) [distorted anticuboctahedron]", "Al": "6 Al (2 at 2.76 and 4 at 2.78 Å) and 4 Sr (2 at 3.35 and 2 at 3.54 Å)"}, "lowest_mixture_of_other_formulas": [{"formula": "SrAl4", "space_group": "I4/mmm", "share_of_atoms": 0.625, "formation_energy_eV_per_atom": -0.26, "structure_is_from": "the Materials Project"}, {"formula": "SrAl2", "space_group": "Imma", "share_of_atoms": 0.375, "formation_energy_eV_per_atom": -0.3, "structure_is_from": "the Materials Project"}], "energy_above_that_mixture_meV_per_atom": 86}, "structure": {"cell": {"a": 7.03, "c": 4.543}, "sites": [["Sr", "2c", "1/3", "2/3", 0.25], ["Al", "6h", 0.869, 0.738, 0.25]], "relaxed_in": "r²SCAN", "before_relaxation": {"source": "a calculated one from the Open Quantum Materials Database", "space_group": "P6_3/mmc", "cell": {"a": 6.971, "c": 4.568}, "sites": [["Sr", "2c", "1/3", "2/3", 0.25], ["Al", "6h", 0.866, 0.732, 0.25]]}}, "notes_on_the_results": {"notes": ["Another structure of this formula, one from Alexandria in space group P6_3/mmc too but with its atoms arranged differently, lies 41 meV per atom below the crystal. That structure has a formation energy of −0.230 eV per atom and 22.0 Å³ per atom, and is listed with 24 atoms in its primitive cell. On its own mesh of k-points, that structure's gap is zero in r²SCAN.", "The relaxed crystal is itself among the listed phases, one built by analogy with a form of SrIn₃.", "No moments survive from a start with parallel spins."]}, "run_times": {"relaxation_and_ground_state": ["The learned potential PET-MAD, first guess at the structure, which DFT may not use (8 atoms): 18 s on 4 vCPUs (Intel Xeon).", "r²SCAN single point, 4 runs (8 atoms): from 5 s (80 k-points, spin-polarised) to 13 s (200 k-points, spin-polarised, light settings) on 4 vCPUs (Intel Xeon), summing to 38 s.", "r²SCAN relaxation (8 atoms, 288 k-points, 6 steps): 13 s on 4 vCPUs (Intel Xeon).", "r²SCAN relaxation (8 atoms, 539 k-points, 4 steps): 7 s on 16 vCPUs (Intel Xeon).", "r²SCAN single point with band energies (8 atoms, 324 k-points, bands at 130 k-points): 3 s on 16 vCPUs (AMD EPYC).", "Together these used 7.3 vCPU-minutes."]}}